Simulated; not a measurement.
{"formula": "Ca2La", "space_group": "Cm", "property": "relaxed structure and formation energy", "method": {"name": "r²SCAN", "program": "dft", "known_error": "On alloys and other crystals with few anions or none in our tests, it missed measured formation enthalpies by 0.05 eV per atom and volumes by 1.5% on average. Its competing phases and elements may have used any of our builds. Put on one zero, their energies agreed within 0.13 meV per atom in nine of ten, but about one magnetic run in fifty ended in another state."}, "notes": ["A learned potential took the relaxation's first steps, and DFT finished it. No distortion of lower symmetry was looked for, except any that an order of spins or orbitals brings, so the crystal may be unstable against one.", "The hull is built from a list of measured and predicted phases of these elements, in the same method. Most of those were relaxed by a learned potential and then loosely by DFT, which in a few left the potential's cell as it was.", "The states at the Fermi level are averaged over about 0.1 eV.", "A label such as Ca1 counts that element's sites, in the structure's order.", "The formation energy is relative to fcc Ca and double hcp La.", "r²SCAN can give a metal moments that are too large, or that the real one lacks, and can choose the wrong order."], "caution": "Some of these results are doubtful; see the notes after them.", "structure": {"cell": {"a": 14.458, "b": 3.854, "c": 9.279, "beta": 105.59}, "sites": [["Ca", "2a", 0, 0, 0], ["Ca", "2a", 0.0561, 0, 0.6135], ["Ca", "2a", 0.3323, 0, 0.6678], ["Ca", "2a", 0.6652, 0, 0.3314], ["La", "2a", 0.3834, 0, 0.2676], ["La", "2a", 0.7269, 0, 0.955]], "relaxed_in": "r²SCAN", "before_relaxation": {"source": "a calculated one from the Alexandria database", "space_group": "Cm", "cell": {"a": 14.313, "b": 3.77, "c": 9.25, "beta": 106.37}, "sites": [["Ca", "2a", 0, 0, 0], ["Ca", "2a", 0.0548, 0, 0.6154], ["Ca", "2a", 0.3297, 0, 0.6704], ["Ca", "2a", 0.6658, 0, 0.3336], ["La", "2a", 0.3841, 0, 0.2622], ["La", "2a", 0.7276, 0, 0.9659]]}}, "values": {"formation_energy_eV_per_atom": 0.027, "energy_above_hull_meV_per_atom": 27, "cohesive_energy_eV_per_atom": 2.67, "band_gap_eV": 0.0, "states_at_fermi_level_per_eV_per_atom": 0.7, "unenhanced_sommerfeld_coefficient_mJ_per_K2_per_mol_of_atoms": 1.64, "density_g_per_cm3": 2.92, "volume_Å3_per_atom": 41.5, "magnetic_order": "antiferromagnetic", "kind_of_order_is_decided_in_this_method": false, "net_moment_μB_per_formula_unit": 0.0, "dimensions_of_bonding": 3, "is_polar": true, "nearest_neighbours_Å": {"La–La": 3.7, "Ca–La": 3.83, "Ca–Ca": 3.85}, "neighbours": {"Ca1": "7 Ca (2 at 3.85, 2 at 3.86 and 3 at 3.88 Å) and 5 La (1 at 3.86, 2 at 3.87 and 2 at 3.92 Å) [anticuboctahedron]", "Ca2": "8 Ca at 3.85 to 3.91 Å and 4 La (2 at 3.95 and 2 at 3.99 Å) [anticuboctahedron]", "Ca3": "9 Ca at 3.85 to 3.91 Å and 3 La (2 at 3.91 and 1 at 3.98 Å) [anticuboctahedron]", "Ca4": "4 La (1 at 3.83, 2 at 3.88 and 1 at 3.96 Å) and 8 Ca at 3.85 to 3.91 Å [anticuboctahedron]", "La1": "4 La (2 at 3.70 and 2 at 3.85 Å) and 8 Ca at 3.87 to 3.99 Å [anticuboctahedron]", "La2": "4 La (2 at 3.70 and 2 at 3.85 Å) and 8 Ca at 3.83 to 3.95 Å [anticuboctahedron]"}, "lowest_mixture_of_other_formulas": [{"formula": "Ca", "share_of_atoms": 0.667}, {"formula": "La", "share_of_atoms": 0.333}], "energy_above_that_mixture_meV_per_atom": 27}, "notes_on_the_results": {"notes": ["Another structure of this formula, one from Alexandria in space group Cmcm, lies 11 meV per atom below the crystal. That structure has a formation energy of 0.016 eV per atom and 41.0 Å³ per atom, and is listed with 6 atoms in its primitive cell. On its own mesh of k-points, that structure's gap is zero in r²SCAN.", "The magnetic order is undecided, since the lowest states are too close to rank with confidence.", "In its magnetic order, a distortion shifts atoms by up to 0.03 Å, which is averaged out in the structure that is given."]}, "run_times": {"relaxation_and_ground_state": ["The learned potential PET-MAD, first guess at the structure, which DFT may not use (6 atoms): 17 s on 4 vCPUs (AMD EPYC).", "r²SCAN single point, 7 runs (6 atoms): from 17 s (144 k-points, light settings) to 2.9 min (162 k-points, spin-polarised, light settings) on 4 vCPUs (Intel Xeon), summing to 12 min.", "r²SCAN single point, 12 runs (spin-polarised, light settings): from 48 s to 3.4 min (both of those: 12 atoms, 75 k-points) on 16 vCPUs (Intel Xeon), summing to 22 min.", "r²SCAN relaxation, 6 runs (spin-polarised): from 68 s (6 atoms, 180 k-points, 6 steps) to 13 min (24 atoms, 160 k-points, 4 steps) on 16 vCPUs (Intel Xeon), summing to 31 min.", "r²SCAN single point (6 atoms, 144 k-points, spin-polarised, light settings): 10 min on 4 vCPUs (Intel Xeon).", "r²SCAN single point with band energies (24 atoms, 160 k-points, bands at 86 k-points, spin-polarised): 11 min on 16 vCPUs (Intel Xeon).", "Together these used 18 vCPU-hours."]}}